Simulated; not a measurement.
{"formula": "Ca2PdPt4Sb3", "space_group": "P-4m2", "property": "orbital make-up of the electronic states", "method": {"name": "r²SCAN, with Löwdin's projections of the states", "program": "our DFT code", "known_error": "In our tests on 61 crystals, our DFT code and VASP agreed within 0.05 eV on a centre and 1 point on a share nine times in ten, but another choice of orbitals often changes a share by 10 to 60% of itself, and typically moves a centre by 0.1 eV, or by 0.3 for an early metal's d and 0.7 for a metal's p."}, "notes": ["Our DFT code projects the states on free atoms' orbitals, made orthogonal by Löwdin's method, and our own script averages over energy, so counts and shares are approximate.", "A shell's centre is the mean energy of the middle 80% of its filled states, over all its element's atoms, and its marks are the means around their 10% and 90% points. Its count includes its share of the bonds, so a formally empty shell has one too.", "Energies are from the Fermi level, and states are counted down to −12 eV, or −17 for Sb 5s and Sb 5p. A shell may have gaps between its marks, so its centre is a mean and needn't be a level. Weight in a distant band can pull a mark far out, and the centre too.", "Densities of states are of both spins, and are converged to about 5%, except beside narrow peaks and in dips. Those at the Fermi level are averaged over about 0.1 eV, so beside a steep edge they take in its tail.", "The rest of the states lies in shells that aren't named, such as most elements' outer s, or in no orbital, as between the atoms. Most metals' empty p shells aren't projected on, so their neighbours' counts and shares take in part of that weight.", "The empty d shell of Ca is projected on for the shares, and not for the counts.", "The d shell of Ca is wide enough to take in part of the neighbours' states, so its weight at the Fermi level can be too high.", "These states are calculated without spin–orbit coupling, which would split Pt 5d and Sb 5p."], "values": {"filled_shells": {"Pd 4d": {"electrons_per_atom": 9.4, "centre_eV": -2.46, "lower_mark_eV": -4.5, "upper_mark_eV": -0.8}, "Pt 5d": {"electrons_per_atom": 9.2, "centre_eV": -3.55, "lower_mark_eV": -5.4, "upper_mark_eV": -1.4}, "Sb 5s": {"electrons_per_atom": 1.6, "centre_eV": -10.34, "lower_mark_eV": -11.5, "upper_mark_eV": -3.6}, "Sb 5p": {"electrons_per_atom": 3.6, "centre_eV": -4.18, "lower_mark_eV": -6.4, "upper_mark_eV": -0.7}}, "states_at_the_fermi_level_per_eV_per_atom": 0.47, "mean_states_per_eV_per_atom_in_ranges_from_the_fermi_level": {"−1.5 to 0 eV": 0.64, "−0.3 to 0 eV": 0.51, "0 to 0.3 eV": 0.48, "0 to 1.5 eV": 0.37}, "shares_at_the_fermi_level_percent": {"Pt 5d": 33, "Sb 5p": 32, "Ca 3d": 11, "Pd 4d": 9, "Sb 5s": 3, "the rest": 13}, "states_at_the_fermi_level_per_eV_per_atom_of_its_element": {"Ca 3d": 0.27, "Pd 4d": 0.44, "Pt 5d": 0.38, "Sb 5s": 0.04, "Sb 5p": 0.49}}, "structure": {"cell": {"a": 4.4, "c": 11.066}, "sites": [["Ca", "2g", 0, 0.5, 0.2397], ["Pd", "1a", 0, 0, 0], ["Pt", "1c", 0.5, 0.5, 0.5], ["Pt", "1d", 0, 0, 0.5], ["Pt", "2g", 0, 0.5, 0.8615], ["Sb", "1b", 0.5, 0.5, 0], ["Sb", "2g", 0, 0.5, 0.6335]], "relaxed_in": "r²SCAN", "starting_structure": "a calculated one from the Alexandria database"}, "ground_state": {"method": "r²SCAN", "program": "our DFT code", "energy_above_hull_meV_per_atom": 93, "magnetic_order": "none"}, "notes_on_the_results": {"notes": ["Within 1.5 eV of the Fermi level the density of states, per eV and atom and averaged over about 0.1 eV, is highest (0.95) at the lower end of that range. Within 1.5 eV of the Fermi level it is lowest (0.28) at +1.45 eV."]}, "run_times": {"this_property": ["Our DFT code, r²SCAN single point with density of states, 2 runs (10 atoms, 256 k-points, 1,350-point k-mesh for the density of states): 38 to 46 s each on 16 vCPUs (AMD EPYC).", "Of these, the runs added for the analysis of the shells (methods run: r²SCAN) used 10 vCPU-minutes.", "Of these, the runs added for the analysis of the Fermi level (methods run: r²SCAN) used 12 vCPU-minutes.", "A calculation may also rest on runs that weren't added for it."]}}